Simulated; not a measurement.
{"formula": "Ca8AuSb5", "space_group": "I-4", "property": "Mössbauer parameters", "of": {"nucleus": "121Sb"}, "method": {"name": "r²SCAN+rVV10", "program": "dft", "known_error": "In our tests its isomer shifts missed 16 measured ones by 0.5 mm/s on average, and its quadrupole couplings missed 83 measured ones of various elements, three of them Sb's, by 10% in the median."}, "notes": ["The parameters are for atoms at rest. Velocities are for the γ ray of 37.13 keV. The coupling is eQVzz, for the ground level's tabulated quadrupole moment Q of −543 mb (Stone, IAEA, INDC(NDS)-0833, 2021). A site's number counts its element's sites in the structure's order.", "The isomer shift is against InSb, from the density at the nucleus by a straight line that is fitted to the measured shifts of 16 sites. In our tests that line put InSb itself at +0.47 mm/s, and not at zero. How well it ranks similar crystals hasn't been tested.", "Spin–orbit coupling is left out, which can move the gradients at and beside Au and Sb. In our tests it moved some heavy elements' by next to nothing, and Bi's in Bi₂Se₃ by over half.", "The remaining notes are on the crystal's structure and ground state.", "Without spin–orbit coupling, a narrow gap in r²SCAN+rVV10 of a compound of Sb, Te, Hg or Tl can be too wide as well as too narrow.", "With spin–orbit coupling a gap in r²SCAN+rVV10 is usually too narrow, so it needn't be nearer the real one than the gap without."], "values": {"sites": {"Sb1": {"isomer_shift_mm_per_s": 1.52, "quadrupole_coupling_mm_per_s": -2.36, "Vzz_1e21_V_per_m2": 5.39, "asymmetry": 0, "Vzz_axis": "along c"}, "Sb2": {"isomer_shift_mm_per_s": 1.39, "quadrupole_coupling_mm_per_s": -4.17, "Vzz_1e21_V_per_m2": 9.51, "asymmetry": 0.72, "Vzz_axis": "at 80° to its shortest bond (to Ca)"}}, "mean_isomer_shift_mm_per_s": 1.42}, "structure": {"cell": {"a": 9.39, "c": 9.395}, "sites": [["Ca", "8g", 0.0724, 0.329, 0.9525], ["Ca", "8g", 0.077, 0.1813, 0.3133], ["Au", "2a", 0, 0, 0], ["Sb", "2c", 0, 0.5, 0.25], ["Sb", "8g", 0.1317, 0.2506, 0.6328]], "relaxed_in": "r²SCAN+rVV10", "starting_structure": "a guess, made by putting other elements into another crystal's structure, and relaxing or resizing it with learned potentials"}, "ground_state": {"method": "r²SCAN+rVV10", "program": "dft", "energy_above_hull_meV_per_atom": 22, "magnetic_order": "none"}, "notes_on_the_results": {"notes": ["By Löwdin's projections, Sb1's valence shell holds 1.56 s and 4.26 p electrons, of which the p orbital along the axis of Vzz holds 1.40 electrons, and the two across it 1.43 each on average; Sb2's valence shell holds 1.57 s and 4.25 p electrons, of which the p orbital along the axis of Vzz holds 1.39 electrons, and the two across it 1.43 each on average. These counts move charge from anions to cations, so they compare only between sites with like neighbours, and to about 0.03 electron. In our tests an imbalance of under 0.2 electron followed the gradient poorly. In a few test crystals an s electron was worth about −19 mm/s of shift, and a p electron +1."]}, "run_times": {"this_property": ["r²SCAN+rVV10 single point with electric field gradients (14 atoms, 96 k-points): 37 s on 4 vCPUs (AMD EPYC).", "r²SCAN+rVV10 single point (14 atoms, 96 k-points): 54 s on 4 vCPUs (AMD EPYC).", "Together these used 6.1 vCPU-minutes."]}}